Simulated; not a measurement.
{"material": "P6/mmm YSi₂(10-10) on Pm-3m RuAl(110)", "family": "joints between two conductors", "design": {"substrate": "RuAl", "film": "YSi2 P6/mmm", "fit": 1}, "method": "One abrupt interface between two stoichiometric slabs in vacuum, at 0 K, with the film strained to the substrate. Indices are on the axes of each space group's standard setting. Each crystal was relaxed beforehand in r²SCAN+rVV10 in VASP. The learned potential PET-MAD ranked its faces and endings, and with D3 chose the arrangement, and but for magnetic metals and some other magnets set the film's thinning and inner displacements and each slab's far face, which DFT holds as they are. r²SCAN+rVV10 in our DFT code (PAW, 480 eV, dipole correction) relaxed up to 6 Å on each side of the interface, and the same atoms of each slab alone, for up to three pairs of endings. The values are those of the pair with the highest work of separation less the cost of its two cuts, which is the potential's less what the bare slabs gain in DFT.", "check_against_measurements": {"summary": "The works were compared with published values for 30 pairs. The 6 pairs of solid elements, whose values rest on estimated surface energies, were 0.27 J/m² off (root mean square), but the 24 of a metal on a carbide, nitride or boride, mostly measured as liquid drops and then raised by 28% (the median by which the solid metals' calculated surface energies exceed their liquids' measured surface tensions), were 1.3 J/m² too high on average, and their differences hardly beat predicting none (1.15 against 1.26 J/m²). The work functions of 41 faces, nearly all of elements, were 0.31 eV off, and 0.11 eV too low on average. Works between other compounds, and the distance, are unchecked. About a fifth of the library was added after this comparison: most of its magnets, ordered alloys and semimetals, every crystal of over 24 atoms, and those with Pr, Nd or a noble gas.", "properties": {"work of separation": {"bar": "missed, with an error in a change of 1.18 J/m², against a bar of 0.45 and 1.44 for predicting no change", "least_change_taken_as_resolved": "1.45 J/m²"}, "contact potential": {"bar": "missed, with an error in a change of 0.41 eV, against a bar of 0.30 and 0.82 for predicting no change", "least_change_taken_as_resolved": "0.45 eV"}}}, "warnings": ["Nothing tests how far the two crystals would react in time, or whether this interface could be grown. Other faces, endings or oxygen contents can give very different values."], "substrate": {"formula": "RuAl", "space_group": "Pm-3m", "lattice_lengths_A": [2.979, 2.979, 2.979], "face": "(110)", "cells_in_the_ending": 1, "outer_planes_before_relaxing": "RuAl, RuAl at 2.1 Å", "on_the_relaxed_bare_face": "each element's outermost atom lies at a depth of 0.0 Å for Ru and 0.0 Å for Al", "bare_work_function_eV": 4.83}, "film": {"formula": "YSi2", "space_group": "P6/mmm", "lattice_lengths_A": [4.067, 4.067, 3.975], "face": "(10-10)", "cells_in_the_ending": 1, "outer_planes_before_relaxing": "Si, Y at 1.2 Å, Si at 2.3 Å", "on_the_relaxed_bare_face": "each element's outermost atom lies at a depth of 0.0 Å for Si and 1.1 Å for Y", "note": "The lattice lengths are the unstrained crystal's, and the bare levels the strained film's.", "bare_work_function_eV": 4.67}, "fit": "3 cells of YSi₂(10-10) on 4 of RuAl(110), with [1-210] along [1-10], in 50.2 Å² and 84 atoms; the film is strained by +3.6% and −0.1% in the plane and −2.1% along its normal", "values": {"work_of_separation_J_per_m2": 3.76, "shortest_distance_across_A": 2.22, "contact_potential_eV": -0.16}, "standard_errors": {}, "definitions": {"work_of_separation_J_per_m2": "The energy to part the interface into two relaxed slabs, with the film still strained.", "shortest_distance_across_A": "The shortest distance between an atom of the substrate and one of the film.", "contact_potential_eV": "The film's work function less the substrate's, on the bare faces that join."}, "search": ["the learned potential PET-MAD, with D3's dispersion, relaxed 32 placings, and has a work of separation of 3.88 J/m² for this one", "RuAl ends, before relaxing and in one cell of its face, in RuAl, RuAl at 2.1 Å", "YSi₂ ends, before relaxing and in one cell of its face, in Si, Y at 1.2 Å, Si at 2.3 Å"], "other_endings": [], "bonding": "shortest distance across 2.22 Å (Si–Ru, the film's atom first); contacts within 1.17 times their covalent radii and 0.7 Å of both atoms' shortest: Si–Ru 12.0 per nm² at 2.22–2.42 Å, Y–Al 6.0 per nm² at 3.08–3.38 Å", "structure": {"cell_A": [[0.0, 4.212, 0.0], [-11.915, 0.0, 0.0], [0.0, 0.0, 38.4]], "symbols": "Ru Al Ru Al Ru Al Ru Al Ru Al Ru Al Ru Al Ru Al Ru Al Ru Al Ru Al Ru Al Ru Al Ru Al Ru Al Ru Al Ru Al Ru Al Ru Al Ru Al Ru Al Ru Al Ru Al Ru Al Si Y Si Si Y Si Si Y Si Si Y Si Si Y Si Si Y Si Si Y Si Si Y Si Si Y Si Si Y Si Si Y Si Si Y Si", "substrate_atoms": 48, "positions_from_the_learned_potential_A": [[-8.93, 2.1, 6.74], [-7.44, 4.21, 6.77], [-8.93, 4.21, 8.84], [-7.44, 2.1, 8.81], [-8.93, 2.1, 10.91], [-7.45, 4.21, 10.93], [-8.92, 0.0, 13.06], [-7.45, 2.11, 13.06], [-8.93, 2.11, 15.23], [-7.45, 4.21, 15.22], [-9.04, 4.21, 17.55], [-7.45, 2.11, 17.29], [-5.95, 2.1, 6.74], [-4.46, 4.21, 6.77], [-5.96, 4.21, 8.84], [-4.47, 2.1, 8.81], [-5.96, 2.1, 10.91], [-4.47, 4.21, 10.93], [-5.97, 4.21, 13.06], [-4.52, 2.11, 13.01], [-5.97, 2.11, 15.23], [-4.49, 4.21, 15.13], [-5.85, 4.21, 17.55], [-4.38, 2.11, 17.18], [-2.98, 2.1, 6.74], [-1.49, 4.21, 6.77], [-2.98, 4.21, 8.84], [-1.49, 2.1, 8.81], [-2.98, 2.1, 10.91], [-1.49, 4.21, 10.93], [-3.0, 4.21, 12.98], [-1.49, 2.11, 12.98], [-3.01, 2.11, 15.03], [-1.49, 4.21, 14.95], [-2.87, 0.0, 17.14], [-1.49, 2.11, 16.95], [-11.91, 2.1, 6.74], [-10.42, 4.21, 6.77], [-11.91, 4.21, 8.84], [-10.42, 2.1, 8.81], [-11.91, 2.1, 10.91], [-10.42, 4.21, 10.93], [-11.89, 0.0, 12.98], [-10.37, 2.11, 13.01], [-11.88, 2.11, 15.03], [-10.41, 4.21, 15.13], [-0.11, 0.0, 17.14], [-10.52, 2.11, 17.18], [-11.42, 2.1, 31.66], [-9.44, 0.0, 30.6], [-11.42, 2.1, 29.39], [-11.42, 4.21, 28.24], [-9.44, 2.1, 27.05], [-11.42, 4.21, 25.92], [-11.42, 2.11, 24.82], [-9.47, 0.0, 23.68], [-11.44, 2.1, 22.46], [-11.44, 4.21, 21.3], [-9.33, 2.11, 20.34], [-10.93, 0.0, 19.06], [-3.48, 2.1, 31.66], [-1.49, 0.0, 30.6], [-3.48, 2.1, 29.39], [-3.48, 4.21, 28.24], [-1.49, 2.1, 27.05], [-3.48, 4.21, 25.92], [-3.48, 2.11, 24.82], [-1.5, 4.21, 23.64], [-3.46, 2.1, 22.46], [-3.47, 4.21, 21.3], [-1.5, 2.1, 19.98], [-3.97, 0.01, 19.06], [-7.45, 2.1, 31.66], [-5.47, 0.0, 30.6], [-7.45, 2.1, 29.39], [-7.45, 4.21, 28.24], [-5.47, 2.1, 27.05], [-7.45, 4.21, 25.92], [-7.45, 2.11, 24.82], [-5.44, 0.0, 23.68], [-7.45, 2.11, 22.55], [-7.45, 0.0, 21.47], [-5.57, 2.11, 20.34], [-7.45, 0.0, 19.19]], "relaxed_positions_A": [[-8.93, 2.1, 6.74], [-7.44, 4.21, 6.77], [-8.93, 4.21, 8.84], [-7.44, 2.1, 8.81], [-8.93, 2.1, 10.91], [-7.45, 4.21, 10.93], [-8.92, -0.0, 13.06], [-7.45, 2.1, 13.07], [-8.93, 2.11, 15.23], [-7.45, 4.21, 15.23], [-9.04, 4.21, 17.56], [-7.45, 2.11, 17.3], [-5.95, 2.1, 6.74], [-4.46, 4.21, 6.77], [-5.96, 4.21, 8.84], [-4.47, 2.1, 8.81], [-5.96, 2.1, 10.91], [-4.47, 4.21, 10.93], [-5.98, 4.21, 13.06], [-4.53, 2.1, 13.02], [-5.97, 2.11, 15.23], [-4.5, 4.21, 15.15], [-5.86, 4.21, 17.56], [-4.39, 2.11, 17.2], [-2.98, 2.1, 6.74], [-1.49, 4.21, 6.77], [-2.98, 4.21, 8.84], [-1.49, 2.1, 8.81], [-2.98, 2.1, 10.91], [-1.49, 4.21, 10.93], [-3.01, 4.21, 12.99], [-1.49, 2.1, 12.99], [-3.02, 2.1, 15.04], [-1.49, 4.21, 14.95], [-2.84, -0.0, 17.15], [-1.49, 2.11, 16.96], [-11.91, 2.1, 6.74], [-10.42, 4.21, 6.77], [-11.91, 4.21, 8.84], [-10.42, 2.1, 8.81], [-11.91, 2.1, 10.91], [-10.42, 4.21, 10.93], [-11.88, -0.0, 12.99], [-10.36, 2.1, 13.02], [-11.88, 2.1, 15.04], [-10.39, 4.21, 15.15], [-0.13, -0.0, 17.15], [-10.5, 2.11, 17.2], [-11.42, 2.1, 31.59], [-9.43, -0.0, 30.53], [-11.42, 2.1, 29.32], [-11.42, 4.21, 28.17], [-9.44, 2.1, 26.98], [-11.42, 4.21, 25.85], [-11.42, 2.11, 24.75], [-9.46, -0.0, 23.64], [-11.44, 2.11, 22.41], [-11.44, 4.21, 21.32], [-9.35, 2.11, 20.37], [-10.93, -0.0, 19.07], [-3.48, 2.1, 31.59], [-1.49, -0.0, 30.53], [-3.48, 2.1, 29.32], [-3.47, 4.21, 28.17], [-1.49, 2.1, 26.98], [-3.48, 4.21, 25.85], [-3.48, 2.11, 24.75], [-1.49, 4.21, 23.59], [-3.46, 2.11, 22.41], [-3.46, 4.21, 21.32], [-1.49, 2.1, 20.04], [-3.96, -0.0, 19.07], [-7.45, 2.1, 31.59], [-5.46, -0.0, 30.53], [-7.45, 2.1, 29.32], [-7.45, 4.21, 28.17], [-5.46, 2.1, 26.98], [-7.45, 4.21, 25.85], [-7.45, 2.11, 24.75], [-5.44, -0.0, 23.64], [-7.45, 2.11, 22.5], [-7.45, -0.0, 21.49], [-5.55, 2.11, 20.37], [-7.45, -0.0, 19.22]], "largest_force_eV_per_A": 0.028}, "run_times": ["structure search with the learned potential PET-MAD and D3 (84 atoms): 87 s on 16 vCPUs (AMD EPYC).", "r²SCAN+rVV10 relaxation of a slab in our DFT code, 3 runs (36 to 84 atoms): 34 to 113 s each on 16 vCPUs (AMD EPYC, Intel Xeon).", "r²SCAN+rVV10 single point of a slab in our DFT code, 3 runs (36 to 84 atoms): 36 to 148 s each on 16 vCPUs (AMD EPYC, Intel Xeon)."]}